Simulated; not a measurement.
{"property": "hyperfine couplings of a paramagnetic defect, as ESR and ENDOR would see them", "host": "wurtzite AlN", "formula": "AlN", "defect": "C on a site of N next to Sc on a site of Al", "symbol": "C_N–Sc_Al", "charge": 0, "spin_S": "1/2", "method": "Every coupling is calculated by DFT, and not measured, in the plane-wave PAW program VASP 6.6.1 (a patched build), with the tensors as in Szász, Hornos, Marsman and Gali (Phys. Rev. B 88, 075202). Each is under its method's name: the screened hybrid HSE06; DD-PBE0, an unscreened hybrid with a share of 1/ε∞ = 0.236 of exact exchange (with ε∞ from r²SCAN in our DFT code); the meta-GGA r²SCAN; or the GGA PBEsol. With less exact exchange a trapped carrier tends to spread further. The cell has 160 sites, on r²SCAN's lattice from our DFT code, with the Γ point alone, a cutoff of 400 eV and the PAW files Al_GW, C, N and Sc_sv. The starting structure and the spin came from an earlier search over sites, shapes and spins, in r²SCAN and HSE06 in our DFT code. HSE06 relaxed it at that spin, aiming at forces under 0.05 eV/Å. Each method was then made self-consistent at that one structure and spin, from HSE06's orbitals. To show the one k-point's error, which is probably smaller in the hybrids, PBEsol was also run on a 2×2×2 Monkhorst–Pack mesh. The contact term includes VASP's perturbative term for the core's polarisation at C, N and Sc, which VASP finds with a GGA's potential in every method. It leaves out the frozen core's polarisation at Al. The calculation is scalar-relativistic, with no spin–orbit coupling, and so has no g shift and no orbital term. It has no vibrations either. Nuclear spins, moments and abundances are from EasySpin's table, after Stone (IAEA INDC(NDS)-0658 and 0650).", "lab_check": "For nuclei other than transition-metal guests' own, the method passed its check against 73 measured couplings of 45 centres: HSE06's median error in a coupling's size was 7%, with 65 within 30%. DD-PBE0's was 7%, r²SCAN's 10% and PBEsol's 19%. HSE06's median error in 16 measured quadrupole couplings' sizes was 8%, and 58 of 71 centres had the point group of their source's model. Signs weren't checked, and many of the measured values were read from abstracts or from others' tables. Another 8 measured centres have no finished calculation.", "known_error": "In tests in HSE06 on a few centres, the largest coupling of the atom with the most spin changed by up to 7% in a cell twice as large (5 centres, in SiC, AlN, Si₃N₄ and HfO₂), by up to 3% with a higher cutoff and finer grids (9 centres), and by under 1% when relaxed further (10). In the first two of those tests, weaker couplings changed by up to 11% and 6%. All of those were at the Γ point. For five more centres in smaller cells of InGaZnO₄, In₂O₃ and ZnO, three of them at a mean-value point, the higher cutoff and finer grids changed none by over 4%. In narrower gaps the spin reaches further, and the errors are larger: for Se⁺ in Si, in PBEsol, 512 sites on a mesh changed the nearest Si's coupling by about 20%, and a weaker one by over a factor of two. Each PAW file was tested on a few small radicals or free ions, against all-electron X2C in PySCF in the same functional, with the coupling's operator by our own code. Each isotope below has VASP's error in a for the worst test with s-like spin, and for the worst with pure p or d spin, whose a comes from polarisation alone, where there was such a test. Those errors are percentages of the all-electron HSE06 value, and a positive one lies on the side away from zero. With p or d spin, much of r²SCAN's and PBEsol's difference from HSE06 in a is this error in the core's treatment, so b and the atoms' spins compare the functionals more fairly. The field gradients weren't tested in that way. Quadrupole couplings of B, Zn, Ga, Ge and In may be somewhat off. Searching 61 defects again, with three times the random moves, found a lower state at 7 of their 183 stable charges (4%).", "definitions": "Couplings are for H = S·A·I, with the state's whole spin S, and include the sign of the isotope's magnetic moment. The isotropic part a is the contact term. The axial part b is half of the dipolar principal value of largest size, so an axial tensor has a + 2b along its axis and a − b across it. At g = 2, 28.0 MHz splits a line by 1 mT. Vzz is the electric field gradient's principal value of largest size, and η is |Vxx − Vyy|/|Vzz|. In the methods other than HSE06, b and Vzz are from the principal values whose axes lie nearest to HSE06's. An atom's spin is the net spin, in electrons, of all the space that is nearer to it than to any other atom, so a vacancy's is shared among its neighbours. The parts by angular momentum are those within its PAW sphere, which misses much of a diffuse orbital and can take in some of a neighbour's. Places are in Å from the defect's middle. They and the axes are in the Cartesian frame of the primitive cell below. A small v is a vacancy.", "notes": ["The quadrupole coupling of Al may be somewhat too small, through its PAW file."], "structure_in_HSE06": {"in_words": "One Sc lies on a 4-fold site of Al, with 3 N at 2.04 to 2.05 Å and 1 C at 2.12 Å. One C lies on a 4-fold site of N, with 3 Al at 1.94 to 1.95 Å and 1 Sc at 2.12 Å. Those two atoms are 2.12 Å apart.", "atoms_as_element_x_y_z_spin": ["Sc 0.00 0.00 -1.06 0.14", "C 0.00 0.00 1.06 0.68", "Al -1.65 -0.95 1.46 0.01", "Al 1.65 -0.95 1.46 0.01", "Al 0.00 1.90 1.46 0.01", "N -1.69 -0.98 -1.67 0.00", "N 1.69 -0.98 -1.67 0.00", "N 0.00 1.95 -1.67 0.00"]}, "spin_on_all_atoms_by_element": {"HSE06": {"Al": 0.04, "C": 0.68, "N": 0.15, "Sc": 0.14}, "DD-PBE0": {"Al": 0.04, "C": 0.68, "N": 0.15, "Sc": 0.14}, "r²SCAN": {"Al": 0.03, "C": 0.67, "N": 0.16, "Sc": 0.14}, "PBEsol": {"Al": 0.05, "C": 0.62, "N": 0.2, "Sc": 0.13}, "PBEsol on the mesh": {"Al": 0.05, "C": 0.62, "N": 0.2, "Sc": 0.13}}, "isotopes": {"⁴⁵Sc": {"I": "7/2", "γ/2π_MHz/T": 10.359, "Q_barn": -0.22, "natural_abundance_percent": 100.0, "tests_on_radicals": {"with pure d spin": {"all_electron_a_in_HSE06_MHz": -230, "VASP's_error_percent": {"HSE06": 3, "r²SCAN": -24, "PBEsol": 4}}, "with s-like spin": {"all_electron_a_in_HSE06_MHz": 1569, "VASP's_error_percent": {"HSE06": -4, "r²SCAN": 1, "PBEsol": -4}}, "VASP's_error_in_b_in_HSE06_percent": 13}}, "¹³C": {"I": "1/2", "γ/2π_MHz/T": 10.708, "natural_abundance_percent": 1.07, "tests_on_radicals": {"with s-like spin": {"all_electron_a_in_HSE06_MHz": 288, "VASP's_error_percent": {"HSE06": 1, "r²SCAN": 9, "PBEsol": 5}}, "with pure p spin": {"all_electron_a_in_HSE06_MHz": 83.2, "VASP's_error_percent": {"HSE06": 5, "r²SCAN": 40, "PBEsol": 19}}, "VASP's_error_in_b_in_HSE06_percent": 3}}, "²⁷Al": {"I": "5/2", "γ/2π_MHz/T": 11.103, "Q_barn": 0.1466, "natural_abundance_percent": 100.0, "tests_on_radicals": {"with s-like spin": {"all_electron_a_in_HSE06_MHz": 640, "VASP's_error_percent": {"HSE06": -1, "r²SCAN": -5, "PBEsol": 0}}, "with pure p spin": {"all_electron_a_in_HSE06_MHz": -118, "VASP's_error_percent": {"HSE06": 4, "r²SCAN": 11, "PBEsol": -4}}, "VASP's_error_in_b_in_HSE06_percent": 0}}, "¹⁴N": {"I": "1", "γ/2π_MHz/T": 3.078, "Q_barn": 0.02044, "natural_abundance_percent": 99.632, "tests_on_radicals": {"with s-like spin": {"all_electron_a_in_HSE06_MHz": 127, "VASP's_error_percent": {"HSE06": 2, "r²SCAN": 13, "PBEsol": 5}}, "with pure p spin": {"all_electron_a_in_HSE06_MHz": 26.2, "VASP's_error_percent": {"HSE06": 6, "r²SCAN": 67, "PBEsol": 22}}, "VASP's_error_in_b_in_HSE06_percent": 3}}}, "about_the_shells": "No symmetry was imposed on the runs. The approximate point group has those of the crystal's operations that keep the nearby atoms within 0.07 Å (0.2 Å in a flexible network, if its bonds match), and the main spins and their couplings within 15%, in HSE06 or on a mesh if one was run. Spins and tensors are averaged over it, since the supercell and its k-point often have less symmetry than the defect. Where they split like nuclei by more than that, the group found is too low. A shell is the nuclei of one element that lie about as far from the defect's middle and whose principal values match within about 5% of the largest, by symmetry or by chance. Its values are their mean, and its place, neighbours and axis are those of one of them. Only the defect's own atoms, those with the most spin and the most strongly coupled are given, and none that lies nearly as close to the defect's image in the next cell. The values are for one frozen structure, whose spin can be gathered on fewer atoms than ESR finds. A real centre that hops or tunnels between like distortions shows their average, and one on another of the host's sites may differ.", "approximate_point_group": "C3v", "shells": [{"nucleus": "⁴⁵Sc", "count": 1, "role": "the defect's own", "place_Å": "0.00 0.00 -1.06", "from_the_nearest_atom_with_the_most_spin_Å": 2.12, "neighbours": "3 N at 2.04 to 2.05 Å and 1 C at 2.12 Å", "spin_on_each_atom": {"HSE06": 0.137, "DD-PBE0": 0.136, "r²SCAN": 0.141, "PBEsol": 0.133, "PBEsol on the mesh": 0.133}, "spin_in_its_sphere_in_HSE06": {"s": 0.025, "p": 0.033, "d": 0.121}, "isotropic_a_MHz": {"HSE06": 299, "DD-PBE0": 298, "r²SCAN": 322, "PBEsol": 248, "PBEsol on the mesh": 248}, "core's_part_of_a_in_HSE06_MHz": -15.6, "axial_b_MHz": {"HSE06": 32.1, "DD-PBE0": 32.3, "r²SCAN": 32.1, "PBEsol": 31.3, "PBEsol on the mesh": 31.2}, "principal_values_in_HSE06_MHz": [363, 266, 266], "axis_of_b_in_HSE06": "0.00 0.00 1.00", "quadrupole_coupling_eQVzz/h_MHz": {"HSE06": -27.1, "DD-PBE0": -27.2, "r²SCAN": -26.6, "PBEsol": -26.4, "PBEsol on the mesh": -26.3}, "η_in_HSE06": 0.0}, {"nucleus": "¹³C", "count": 1, "role": "the defect's own and the one with the most spin in HSE06", "place_Å": "0.00 0.00 1.06", "neighbours": "3 Al at 1.94 to 1.95 Å and 1 Sc at 2.12 Å", "spin_on_each_atom": {"HSE06": 0.68, "DD-PBE0": 0.679, "r²SCAN": 0.671, "PBEsol": 0.616, "PBEsol on the mesh": 0.616}, "spin_in_its_sphere_in_HSE06": {"s": 0.017, "p": 0.345}, "isotropic_a_MHz": {"HSE06": 37.5, "DD-PBE0": 36.5, "r²SCAN": 87.4, "PBEsol": 39.9, "PBEsol on the mesh": 39.5}, "core's_part_of_a_in_HSE06_MHz": -68.8, "axial_b_MHz": {"HSE06": 61.3, "DD-PBE0": 61.3, "r²SCAN": 62.3, "PBEsol": 55.3, "PBEsol on the mesh": 55.3}, "principal_values_in_HSE06_MHz": [160, -23.9, -23.9], "axis_of_b_in_HSE06": "0.00 0.00 1.00"}, {"nucleus": "²⁷Al", "count": 3, "place_Å": "0.00 1.90 1.46", "from_the_nearest_atom_with_the_most_spin_Å": 1.95, "neighbours": "3 N at 1.88 to 1.90 Å and 1 C at 1.95 Å", "spin_on_each_atom": {"HSE06": 0.007, "DD-PBE0": 0.007, "r²SCAN": 0.004, "PBEsol": 0.009, "PBEsol on the mesh": 0.009}, "spin_in_its_sphere_in_HSE06": {"s": -0.003, "p": -0.003, "d": 0.006}, "isotropic_a_MHz": {"HSE06": -26.2, "DD-PBE0": -26.0, "r²SCAN": -28.5, "PBEsol": -21.7, "PBEsol on the mesh": -21.6}, "axial_b_MHz": {"HSE06": 1.75, "DD-PBE0": 1.75, "r²SCAN": 1.39, "PBEsol": 1.52, "PBEsol on the mesh": 1.54}, "principal_values_in_HSE06_MHz": [-28.5, -27.4, -22.7], "axis_of_b_in_HSE06": "0.00 0.98 -0.18", "quadrupole_coupling_eQVzz/h_MHz": {"HSE06": 3.07, "DD-PBE0": 3.07, "r²SCAN": 3.1, "PBEsol": 3.18, "PBEsol on the mesh": 3.15}, "η_in_HSE06": 0.73}, {"nucleus": "¹⁴N", "count": 3, "place_Å": "0.00 1.82 3.36", "from_the_nearest_atom_with_the_most_spin_Å": 2.93, "neighbours": "4 Al at 1.88 to 1.90 Å", "spin_on_each_atom": {"HSE06": 0.044, "DD-PBE0": 0.044, "r²SCAN": 0.047, "PBEsol": 0.055, "PBEsol on the mesh": 0.055}, "spin_in_its_sphere_in_HSE06": {"s": 0.003, "p": 0.031}, "isotropic_a_MHz": {"HSE06": 6.17, "DD-PBE0": 6.12, "r²SCAN": 7.22, "PBEsol": 4.83, "PBEsol on the mesh": 4.58}, "core's_part_of_a_in_HSE06_MHz": -2.29, "axial_b_MHz": {"HSE06": 2.48, "DD-PBE0": 2.48, "r²SCAN": 2.67, "PBEsol": 2.91, "PBEsol on the mesh": 2.9}, "principal_values_in_HSE06_MHz": [11.1, 3.73, 3.66], "axis_of_b_in_HSE06": "0.00 0.61 0.79", "quadrupole_coupling_eQVzz/h_MHz": {"HSE06": -0.1, "DD-PBE0": -0.1, "r²SCAN": -0.11, "PBEsol": -0.16, "PBEsol on the mesh": -0.14}, "η_in_HSE06": 0.44}, {"nucleus": "²⁷Al", "count": 1, "place_Å": "0.00 0.00 3.90", "from_the_nearest_atom_with_the_most_spin_Å": 2.84, "neighbours": "4 N at 1.90 to 1.91 Å", "spin_on_each_atom": {"HSE06": 0.002, "DD-PBE0": 0.002, "r²SCAN": 0.001, "PBEsol": 0.003, "PBEsol on the mesh": 0.003}, "spin_in_its_sphere_in_HSE06": {"p": -0.002}, "isotropic_a_MHz": {"HSE06": 1.0, "DD-PBE0": 1.21, "r²SCAN": 1.17, "PBEsol": 6.71, "PBEsol on the mesh": 7.67}, "axial_b_MHz": {"HSE06": 0.37, "DD-PBE0": 0.37, "r²SCAN": 0.29, "PBEsol": 0.49, "PBEsol on the mesh": 0.49}, "principal_values_in_HSE06_MHz": [1.74, 0.63, 0.63], "axis_of_b_in_HSE06": "0.00 0.00 1.00", "quadrupole_coupling_eQVzz/h_MHz": {"HSE06": 2.77, "DD-PBE0": 2.77, "r²SCAN": 2.75, "PBEsol": 2.71, "PBEsol on the mesh": 2.68}, "η_in_HSE06": 0.0}, {"nucleus": "²⁷Al", "count": 6, "place_Å": "-3.12 0.00 3.94", "from_the_nearest_atom_with_the_most_spin_Å": 4.24, "neighbours": "4 N at 1.88 to 1.89 Å", "spin_on_each_atom": {"HSE06": 0.002, "DD-PBE0": 0.002, "r²SCAN": 0.002, "PBEsol": 0.003, "PBEsol on the mesh": 0.003}, "spin_in_its_sphere_in_HSE06": {"p": 0.001, "d": 0.001}, "isotropic_a_MHz": {"HSE06": 0.55, "DD-PBE0": 0.61, "r²SCAN": 0.7, "PBEsol": 0.85, "PBEsol on the mesh": 0.65}, "axial_b_MHz": {"HSE06": 0.47, "DD-PBE0": 0.47, "r²SCAN": 0.51, "PBEsol": 0.6, "PBEsol on the mesh": 0.6}, "principal_values_in_HSE06_MHz": [1.49, 0.27, -0.1], "axis_of_b_in_HSE06": "0.77 -0.60 -0.24", "quadrupole_coupling_eQVzz/h_MHz": {"HSE06": 1.4, "DD-PBE0": 1.4, "r²SCAN": 1.39, "PBEsol": 1.36, "PBEsol on the mesh": 1.31}, "η_in_HSE06": 0.34}, {"nucleus": "¹⁴N", "count": 1, "place_Å": "0.00 0.00 -4.07", "from_the_nearest_atom_with_the_most_spin_Å": 5.13, "neighbours": "4 Al at 1.90 to 1.93 Å", "spin_on_each_atom": {"HSE06": 0.003, "DD-PBE0": 0.003, "r²SCAN": 0.004, "PBEsol": 0.004, "PBEsol on the mesh": 0.004}, "spin_in_its_sphere_in_HSE06": {"p": 0.002}, "isotropic_a_MHz": {"HSE06": 0.35, "DD-PBE0": 0.35, "r²SCAN": 0.46, "PBEsol": 0.29, "PBEsol on the mesh": 0.37}, "core's_part_of_a_in_HSE06_MHz": -0.17, "axial_b_MHz": {"HSE06": 0.22, "DD-PBE0": 0.22, "r²SCAN": 0.26, "PBEsol": 0.27, "PBEsol on the mesh": 0.27}, "principal_values_in_HSE06_MHz": [0.79, 0.14, 0.14], "axis_of_b_in_HSE06": "0.00 0.00 1.00", "quadrupole_coupling_eQVzz/h_MHz": {"HSE06": 0.3, "DD-PBE0": 0.3, "r²SCAN": 0.31, "PBEsol": 0.3, "PBEsol on the mesh": 0.28}, "η_in_HSE06": 0.0}, {"nucleus": "¹⁴N", "count": 6, "place_Å": "1.57 2.73 0.85", "from_the_nearest_atom_with_the_most_spin_Å": 3.16, "neighbours": "4 Al at 1.88 to 1.90 Å", "spin_on_each_atom": {"HSE06": 0.0, "DD-PBE0": 0.0, "r²SCAN": 0.0, "PBEsol": 0.0, "PBEsol on the mesh": 0.0}, "isotropic_a_MHz": {"HSE06": -0.42, "DD-PBE0": -0.41, "r²SCAN": -0.49, "PBEsol": -0.37, "PBEsol on the mesh": -0.35}, "core's_part_of_a_in_HSE06_MHz": 0.01, "axial_b_MHz": {"HSE06": 0.11, "DD-PBE0": 0.11, "r²SCAN": 0.12, "PBEsol": 0.12, "PBEsol on the mesh": 0.13}, "principal_values_in_HSE06_MHz": [-0.55, -0.5, -0.2], "axis_of_b_in_HSE06": "0.68 0.66 0.32", "quadrupole_coupling_eQVzz/h_MHz": {"HSE06": -0.27, "DD-PBE0": -0.27, "r²SCAN": -0.28, "PBEsol": -0.28, "PBEsol on the mesh": -0.27}, "η_in_HSE06": 0.46}], "agreement_between_methods": {"about": "Each is against HSE06. The overlap is 1 − Σ|s − s′|/Σ(|s| + |s′|) over all atoms, and is 1 where their spins are the same. The counts and the mean are over the shells above that have a principal value of 5 MHz or more in HSE06, and the mean is of the changes' sizes, in the principal value whose axis lies nearest to that of HSE06's largest. DD-PBE0 has nearly HSE06's share of exact exchange in this host, so their agreement is little test.", "DD-PBE0": {"overlap_of_the_atoms'_spins": 1.0, "shells_with_the_same_sign_of_a": "4 of 4", "same_strongest_shell": true, "mean_change_in_the_largest_principal_value_percent": 0}, "r²SCAN": {"overlap_of_the_atoms'_spins": 0.98, "shells_with_the_same_sign_of_a": "4 of 4", "same_strongest_shell": true, "mean_change_in_the_largest_principal_value_percent": 15}, "PBEsol": {"overlap_of_the_atoms'_spins": 0.93, "shells_with_the_same_sign_of_a": "4 of 4", "same_strongest_shell": true, "mean_change_in_the_largest_principal_value_percent": 11}}, "host_crystal": {"space_group": "P6_3mc", "primitive_cell_Å": ["3.1071 0.0000 0.0000", "-1.5536 2.6908 0.0000", "0.0000 0.0000 4.9789"], "supercell_matrix": [[-4, 0, 0], [1, -2, 2], [2, 5, 0]], "nearest_image_Å": 12.4}, "run_times": ["a rough start in PBEsol or PBEsol+U, an HSE06 relaxation, and the couplings in HSE06 and then in the three other methods, and in PBEsol on a mesh, in VASP (160 atoms): 3,257 s on 16 vCPUs (AMD EPYC)."]}